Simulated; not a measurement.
{"formula": "NiWO4", "space_group": "P2/c", "property": "a magnetic insulator's quasiparticle gap, and each spin's band edges", "method": {"name": "spin-polarised G₀W₀, starting from the crystal as relaxed in r²SCAN+U (U = 2.4 eV on Ni and 3 eV on W)", "program": "VASP 6.6.1; our DFT code", "settings": {"start": "r²SCAN+U"}, "as_run": ["The shifts are those of like states in self-consistent r²SCAN+U, at the edges' k-points and others near them in energy. That run has a U of 4 eV, starts from the collinear filling of the d orbitals, and tries no other."], "by_quantity": ["band gap, least direct gap: G₀W₀ from r²SCAN+U", "band gap: G₀W₀ from r²SCAN+U with spin–orbit coupling"], "spin_orbit_shift_from": {"band gap": "r²SCAN+U"}, "in_general": "One step of many-body perturbation theory corrects each spin's band edges, in the ground state's magnetic order. Multiplets and phonons are left out, as is spin–orbit coupling unless named. Against 15 magnets' measured, mostly optical gaps, G₀W₀ from r²SCAN missed by 0.35 eV on average. From HSE06 it was near for Mn²⁺, and otherwise 0.8–1.8 eV too wide. In one more, nearly gapless in r²SCAN, both were far too narrow. VASP calculates every self-energy. Our own scripts extrapolate its results in mesh and basis, carry the basis's effect from state to state by a fit, interpolate between k-points, and add spin–orbit shifts from r²SCAN+U, or else PBEsol+U.", "caveats": ["In tests on several magnets, a second GW code with other pseudopotentials gave gaps up to 0.6 eV wider or narrower, which the stated numerical error doesn't cover."]}, "caution": "Some of these results are doubtful; see the notes after them.", "structure": {"cell": {"a": 4.611, "b": 5.674, "c": 4.918, "beta": 89.97}, "sites": [["Ni", "2e", 0, 0.1581, 0.25], ["W", "2f", 0.5, 0.6799, 0.25], ["O", "4g", 0.2421, 0.1227, 0.5967], ["O", "4g", 0.2809, 0.392, 0.068]], "relaxed_in": "r²SCAN+U (U = 2.4 eV on Ni and 3 eV on W)", "starting_structure": "a measured one from the Crystallography Open Database"}, "values": {"band_gap_by_G₀W₀_from_r²SCAN+U_in_eV": 4.15, "least_direct_gap_within_one_spin_by_G₀W₀_from_r²SCAN+U_in_eV": 4.27, "splitting_of_the_conduction_edge_between_the_spins_by_G₀W₀_from_r²SCAN+U_in_eV": 0, "splitting_of_the_valence_edge_between_the_spins_by_G₀W₀_from_r²SCAN+U_in_eV": 0, "edges_in_opposite_spins_by_G₀W₀_from_r²SCAN+U": false, "band_gap_of_the_r²SCAN+U_run_from_which_G₀W₀_starts_in_eV": 3.25, "margin_from_the_conduction_edge_up_to_the_lowest_empty_d_level_by_G₀W₀_from_r²SCAN+U_in_eV": 0, "band_gap_by_G₀W₀_from_r²SCAN+U_with_spin–orbit_coupling_in_eV": 4.12, "splitting_of_the_conduction_edge_between_the_spins_by_G₀W₀_from_r²SCAN+U_with_spin–orbit_coupling_in_eV": 0, "margin_from_the_conduction_edge_up_to_the_lowest_empty_d_level_by_G₀W₀_from_r²SCAN+U_with_spin–orbit_coupling_in_eV": 0}, "notes_on_the_results": {"notes": ["G₀W₀ from r²SCAN+U, by VASP, on its structure and magnetic order from r²SCAN+U, with the screening's full dependence on frequency and without spin–orbit coupling or phonons. The start has a U of 2.4 eV on Ni and 3 eV on W, on which the result depends. G₀W₀'s self-energy takes that term's place.", "Band gap by G₀W₀: 4.15 eV, indirect. The least direct gap is 4.27 eV. That is in the zone of the magnetic cell, which is twice as large as the crystal's primitive cell and folds its bands.", "By their charge within the atoms' spheres, at the nearest k-points that were calculated, the states at the top are 53% O p and 34% Ni d, and those at the bottom 46% W d and 30% Ni d. In these runs r²SCAN+U's own gap is 3.25 eV. The electrons' permittivity ε∞, in the RPA on r²SCAN+U's orbitals, is 4.8 on the finest mesh. The quasiparticles' weights Z are 0.74 at the top and 0.77 at the bottom.", "Convergence: meshes of 8, 12 and 18 k-points, with the screening and the empty bands cut off at 100 eV, put the two edge states 4.30 eV apart. Extrapolating the mesh changes that by 0.00 eV, and extrapolating the basis by −0.14 eV. These steps are numerical, and only their sum is G₀W₀'s gap. The basis's effect was found on a coarse mesh, in the chemical cell with parallel spins, with cutoffs of up to 400 eV, and carried to these states by a fit on their orbitals. The gap's numerical error is about ±0.18 eV, mostly from the basis.", "With spin–orbit coupling and the spins along c, the gap is 4.12 eV. The shifts are those of like states in self-consistent r²SCAN+U, at the edges' k-points and others near them in energy. That run has a U of 4 eV, starts from the collinear filling of the d orbitals, and tries no other."], "on_the_method": {"caveats": ["Its least direct gap is in the zone of its magnetic cell, which is larger than the crystal's primitive cell and folds its bands, so an indirect gap can appear direct.", "The gap's numerical error is about ±0.18 eV, mostly from the basis."], "uncertainty_of_the_calculation": {"band gap": "0.18 eV"}}}, "run_times": {"this_calculation": ["Our DFT code, r²SCAN+U single point with band energies (24 atoms, 150 k-points, bands at 9 k-points, spin-polarised): 30 s on 16 vCPUs (Intel Xeon)."]}}